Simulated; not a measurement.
{"formula": "C19H16F4O", "space_group": "P-1", "property": "effective masses", "method": {"name": "r²SCAN+rVV10 without spin–orbit coupling or phonons, as the bare bands' conductivity masses, averaged over each edge's carriers at 300 K", "program": "The DFT code and BoltzTraP2 26.3.1"}, "notes": ["A carrier's mass is the harmonic mean over directions.", "The distance to the next band is the least at one k-point, among the states within 0.1 eV of the edge.", "A density-of-states mass gives the effective density of states at 300 K, and can lie under the conductivity mass where a band isn't parabolic.", "Values are capped at 50 mₑ. A heavier mass is only rough, and the interpolation's noise can make it far too light.", "Coordinates of k are in the reciprocal axes of the conventional cell.", "The remaining notes are on the crystal's structure and ground state.", "In a crystal of molecules, the gap in r²SCAN+rVV10 was typically 35 to 45% narrower than by G₀W₀ in our tests."], "structure": {"cell": {"a": 8.32, "b": 10.146, "c": 10.323, "alpha": 64.17, "beta": 76.81, "gamma": 86.6}, "sites": [["C", "2i", 0.0181, 0.0318, 0.1479], ["C", "2i", 0.0125, 0.0611, 0.7], ["C", "2i", 0.0683, 0.8058, 0.3549], ["C", "2i", 0.0599, 0.8364, 0.903], ["C", "2i", 0.123, 0.019, 0.6011], ["C", "2i", 0.1386, 0.6927, 0.4064], ["C", "2i", 0.1661, 0.7943, 0.8036], ["C", "2i", 0.1895, 0.462, 0.6097], ["C", "2i", 0.1975, 0.8858, 0.6529], ["C", "2i", 0.2224, 0.5626, 0.4606], ["C", "2i", 0.2578, 0.4268, 0.0339], ["C", "2i", 0.2726, 0.3335, 0.6623], ["C", "2i", 0.2793, 0.2886, 0.1681], ["C", "2i", 0.3471, 0.526, 0.3664], ["C", "2i", 0.3956, 0.2975, 0.5671], ["C", "2i", 0.4047, 0.1863, 0.1327], ["C", "2i", 0.4154, 0.0511, 0.2738], ["C", "2i", 0.4307, 0.3992, 0.4178], ["C", "2i", 0.4712, 0.063, 0.7472], ["H", "2i", 0.036, 0.7653, 0.0205], ["H", "2i", 0.1031, -0.0005, 0.0715], ["H", "2i", 0.1468, 0.0916, 0.4841], ["H", "2i", 0.1598, 0.2285, 0.2247], ["H", "2i", 0.1656, 0.4945, 0.0664], ["H", "2i", 0.2243, 0.6903, 0.8433], ["H", "2i", 0.2168, 0.4006, 0.9542], ["H", "2i", 0.2806, 0.853, 0.576], ["H", "2i", 0.2919, 0.9987, 0.3288], ["H", "2i", 0.3168, 0.3185, 0.2471], ["H", "2i", 0.3428, 0.0218, 0.7936], ["H", "2i", 0.3739, 0.4921, 0.9773], ["H", "2i", 0.3673, 0.1546, 0.0545], ["H", "2i", 0.4562, 0.0841, 0.3496], ["H", "2i", 0.4739, 0.7563, 0.9224], ["H", "2i", 0.4895, 0.8927, 0.1848], ["O", "2i", 0.4864, 0.1796, 0.5988], ["F", "2i", 0.0726, 0.4888, 0.7064], ["F", "2i", 0.2306, 0.2441, 0.8073], ["F", "2i", 0.3893, 0.6178, 0.223], ["F", "2i", 0.4481, 0.6283, 0.6762]], "relaxed_in": "r²SCAN+rVV10", "starting_structure": "a measured one from the Crystallography Open Database"}, "values": {"electron_mass_mₑ": 7.4, "electron_masses_by_direction_mₑ": {"at 11° from a": 2.9, "at 20° from [01−1]": 19, "at 11° from [011]": "over 50"}, "electron_density_of_states_mass_mₑ": 7.4, "effective_density_of_conduction_states_at_300_K_per_cm3": 5e+20, "conduction_bottom_at": "zone-boundary point k = (0.5, 0, 0)", "distance_to_the_next_conduction_band_eV": 0.05, "hole_mass_mₑ": 9.6, "hole_masses_by_direction_mₑ": {"at 25° from [1−10]": 4.9, "at 14° from [110]": 11, "at 6° from the normal to the ab plane": "over 50"}, "hole_density_of_states_mass_mₑ": 6.7, "effective_density_of_valence_states_at_300_K_per_cm3": 4.3e+20, "valence_top_at": "zone-boundary point k = (0, 0.5, 0)", "distance_to_the_next_valence_band_eV": 0.07}, "ground_state": {"method": "r²SCAN+rVV10", "program": "dft", "energy_above_hull_meV_per_atom": 277, "magnetic_order": "none"}, "notes_on_the_results": {"notes": ["Electrons, whose edge lies at the zone-boundary point k = (0.5, 0, 0): 2.90 mₑ at 11° from a, 18.6 at 20° from [01−1] and 250 at 11° from [011], with a harmonic mean of 7.44. Their density-of-states mass, with all bands and valleys, is 7.40 mₑ. At the edge's own wavevector, the next band lies 0.19 eV higher. Among the states within 0.1 eV of the edge, that vertical distance falls to about 0.05 eV.", "Holes, whose edge lies at the zone-boundary point k = (0, 0.5, 0): 4.90 mₑ at 25° from [1−10], 10.8 at 14° from [110] and 60 at 6° from the normal to the ab plane, with a harmonic mean of 9.58. Their density-of-states mass, with all bands and valleys, is 6.66 mₑ. At the edge's own wavevector, the next band lies 0.34 eV lower. Among the states within 0.1 eV of the edge, that vertical distance falls to about 0.07 eV.", "The remaining notes are on the crystal's structure and ground state.", "Its volume ends 7% smaller than in the measured structure from which it began. The calculation leaves out thermal and zero-point expansion."], "on_the_method": {"known_error": "We have no test on crystals of molecules or on bands as narrow as its electrons' and holes', whose masses depend strongly on the functional, and whose real carriers often hop as small polarons."}}, "run_times": {"this_property": ["r²SCAN+rVV10 single point with band energies, 5 runs (80 atoms, 12 k-points): from 35 s (bands at 52 k-points) to 2.8 min (bands at 320 k-points) on 16 vCPUs (Intel Xeon), summing to 8.1 min.", "BoltzTraP2, band interpolation and Boltzmann transport (80 atoms, 4 bands, 346 irreducible k-points): 3 s on 4 vCPUs (AMD EPYC).", "Together these used 2.2 vCPU-hours."]}}